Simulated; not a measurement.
{"material": "amorphous Sn₀.₇La₀.₃O₁.₈₅ on GaN", "family": "amorphous insulators on GaN and silicon carbide", "design": {"channel": "GaN", "host": "Sn", "guest": "La", "share": 0.3, "nitrogen": 0}, "what": "one periodic stack of amorphous Sn₀.₇La₀.₃O₁.₈₅ and GaN(0001), with two interfaces", "formula": "Ga120La12Sn28H18N120O83", "method": "Quenched from the melt with the learned potential PET-MAD, and partly relaxed in r²SCAN with the channel's inner planes held. The barriers use this stack's line-up, HSE06 edges for the channel, and dielectric-dependent PBE0 edges for the vibrating glass. The channel is two mirrored halves, whose backs are capped with hydrogen and face each other across a gap.", "check_against_measurements": {"summary": "Barriers for holes were compared with 18 photoemission values from three groups, mostly of simple oxides on GaN. A change of insulator within one group's values was 0.63 eV off, against 1.03 eV for predicting no change, but among the metal oxides alone it was hardly better than predicting no change. Barriers for electrons failed the same check (1.6 eV off, no better than no change), and oxynitrides, the interface's own dipole and the other properties are unchecked.", "properties": {"barrier for holes": {"bar": "missed, with an error in a change of 0.63 eV, where 0.5 was allowed and predicting no change gives 1.03", "least_change_taken_as_resolved": "0.65 eV"}}, "failed": {"barrier for electrons": "an error in a change of 1.63 eV, against a bar of 0.50 and 1.60 for predicting no change"}}, "known_limit": "Against 12 measured cases on GaN and SiC, ten of this method's conduction edges were within about 0.8 eV, as often high as low. MgO's was about 3 eV too low, and that of an oxide of Al and Ti 1.5 eV too high. So a change in the barrier for electrons between insulators was no better than predicting none.", "caveats": ["By our own rule, a cell is partly crystallised if its cations' strongest Bragg peak is over half a perfect crystal's. Glassy ones have 0.15 to 0.4 of it, and some lie between.", "The hybrid's gaps of these glasses can miss those of real films by about 2 eV either way. Silica's is 9.9 eV against a measured 8.9 (Afanas'ev and Stesmans, 2000), and MgO's barriers on GaN are 2.3 eV for holes and 0.1 for electrons, against a measured 1.2 and 2.8 (Supardan and colleagues, 2019)."], "quench_ps": 13.8, "partly_crystallised": false, "strongest_bragg_peak_of_the_cations": 0.273, "barriers_ev": {"electrons": -1.051, "holes": 1.743}, "r2scan_gap_at_one_k_point_ev": 1.294, "largest_force_left_ev_angstrom": 0.184, "structure_from_learned_potential": {"lattice_angstrom": [[9.567, 5.524, 0.0], [-9.567, 5.524, 0.0], [0.0, 0.0, 48.017]], "sites_fractional": [["Ga", 0.9971, 0.4969, 0.5842], ["Ga", 0.164, 0.8307, 0.5862], ["Ga", 0.002, 0.9982, 0.5861], ["Ga", 0.1672, 0.3333, 0.5839], ["Ga", 0.3322, 0.6675, 0.5858], ["Ga", 0.3344, 0.1681, 0.5859], ["Ga", 0.4942, 0.4973, 0.5846], ["Ga", 0.6673, 0.8355, 0.5814], ["Ga", 0.4991, 0.9981, 0.5838], ["Ga", 0.6653, 0.3319, 0.5841], ["Ga", 0.8307, 0.664, 0.5833], ["Ga", 0.8343, 0.1631, 0.5837], ["N", 0.164, 0.6655, 0.5718], ["N", 0.3317, 0.9997, 0.5721], ["N", 0.169, 0.1662, 0.5714], ["N", 0.3312, 0.5019, 0.5707], ["N", 0.4978, 0.8332, 0.5702], ["N", 0.4989, 0.332, 0.5713], ["N", 0.6625, 0.664, 0.5708], ["N", 0.8385, 0.9996, 0.5701], ["N", 0.6663, 0.1655, 0.5712], ["N", 0.8306, 0.4964, 0.5704], ["N", 0.9997, 0.8304, 0.5713], ["N", 0.9994, 0.3316, 0.5709], ["Ga", 0.1666, 0.6669, 0.531], ["Ga", 0.3326, 0.0, 0.531], ["Ga", 0.167, 0.1663, 0.5308], ["Ga", 0.3331, 0.5007, 0.5305], ["Ga", 0.499, 0.833, 0.53], ["Ga", 0.4995, 0.3329, 0.5306], ["Ga", 0.6659, 0.6657, 0.5302], ["Ga", 0.8351, 0.0004, 0.53], ["Ga", 0.6668, 0.1666, 0.5304], ["Ga", 0.8331, 0.4994, 0.5302], ["Ga", 0.0005, 0.8334, 0.5308], ["Ga", 0.0002, 0.3333, 0.5304], ["N", 0.0, 0.5, 0.5169], ["N", 0.1667, 0.8333, 0.5169], ["N", 0.0, 0.0, 0.5169], ["N", 0.1667, 0.3333, 0.5169], ["N", 0.3333, 0.6667, 0.5169], ["N", 0.3333, 0.1667, 0.5169], ["N", 0.5, 0.5, 0.5169], ["N", 0.6667, 0.8333, 0.5169], ["N", 0.5, 0.0, 0.5169], ["N", 0.6667, 0.3333, 0.5169], ["N", 0.8333, 0.6667, 0.5169], ["N", 0.8333, 0.1667, 0.5169], ["Ga", 0.0, 0.5, 0.4762], ["Ga", 0.1667, 0.8333, 0.4762], ["Ga", 0.0, 0.0, 0.4762], ["Ga", 0.1667, 0.3333, 0.4762], ["Ga", 0.3333, 0.6667, 0.4762], ["Ga", 0.3333, 0.1667, 0.4762], ["Ga", 0.5, 0.5, 0.4762], ["Ga", 0.6667, 0.8333, 0.4762], ["Ga", 0.5, 0.0, 0.4762], ["Ga", 0.6667, 0.3333, 0.4762], ["Ga", 0.8333, 0.6667, 0.4762], ["Ga", 0.8333, 0.1667, 0.4762], ["N", 0.1667, 0.6667, 0.4628], ["N", 0.3333, 1.0, 0.4628], ["N", 0.1667, 0.1667, 0.4628], ["N", 0.3333, 0.5, 0.4628], ["N", 0.5, 0.8333, 0.4628], ["N", 0.5, 0.3333, 0.4628], ["N", 0.6667, 0.6667, 0.4628], ["N", 0.8333, 1.0, 0.4628], ["N", 0.6667, 0.1667, 0.4628], ["N", 0.8333, 0.5, 0.4628], ["N", 0.0, 0.8333, 0.4628], ["N", 1.0, 0.3333, 0.4628], ["Ga", 0.1667, 0.6667, 0.4221], ["Ga", 0.3333, 1.0, 0.4221], ["Ga", 0.1667, 0.1667, 0.4221], ["Ga", 0.3333, 0.5, 0.4221], ["Ga", 0.5, 0.8333, 0.4221], ["Ga", 0.5, 0.3333, 0.4221], ["Ga", 0.6667, 0.6667, 0.4221], ["Ga", 0.8333, 1.0, 0.4221], ["Ga", 0.6667, 0.1667, 0.4221], ["Ga", 0.8333, 0.5, 0.4221], ["Ga", 0.0, 0.8333, 0.4221], ["Ga", 1.0, 0.3333, 0.4221], ["N", 0.0, 0.5, 0.4087], ["N", 0.1667, 0.8333, 0.4087], ["N", 0.0, 0.0, 0.4087], ["N", 0.1667, 0.3333, 0.4087], ["N", 0.3333, 0.6667, 0.4087], ["N", 0.3333, 0.1667, 0.4087], ["N", 0.5, 0.5, 0.4087], ["N", 0.6667, 0.8333, 0.4087], ["N", 0.5, 0.0, 0.4087], ["N", 0.6667, 0.3333, 0.4087], ["N", 0.8333, 0.6667, 0.4087], ["N", 0.8333, 0.1667, 0.4087], ["Ga", 0.0, 0.5, 0.368], ["Ga", 0.1667, 0.8333, 0.368], ["Ga", 0.0, 0.0, 0.368], ["Ga", 0.1667, 0.3333, 0.368], ["Ga", 0.3333, 0.6667, 0.368], ["Ga", 0.3333, 0.1667, 0.368], ["Ga", 0.5, 0.5, 0.368], ["Ga", 0.6667, 0.8333, 0.368], ["Ga", 0.5, 0.0, 0.368], ["Ga", 0.6667, 0.3333, 0.368], ["Ga", 0.8333, 0.6667, 0.368], ["Ga", 0.8333, 0.1667, 0.368], ["N", 0.1667, 0.6667, 0.3546], ["N", 0.3333, 1.0, 0.3546], ["N", 0.1667, 0.1667, 0.3546], ["N", 0.3333, 0.5, 0.3546], ["N", 0.5, 0.8333, 0.3546], ["N", 0.5, 0.3333, 0.3546], ["N", 0.6667, 0.6667, 0.3546], ["N", 0.8333, 1.0, 0.3546], ["N", 0.6667, 0.1667, 0.3546], ["N", 0.8333, 0.5, 0.3546], ["N", 0.0, 0.8333, 0.3546], ["N", 1.0, 0.3333, 0.3546], ["H", 0.3333, 1.0, 0.3334], ["H", 0.1667, 0.1667, 0.3334], ["H", 0.3333, 0.5, 0.3334], ["H", 0.5, 0.8333, 0.3334], ["H", 0.6667, 0.6667, 0.3334], ["H", 0.6667, 0.1667, 0.3334], ["H", 0.8333, 0.5, 0.3334], ["H", 0.0, 0.8333, 0.3334], ["H", 1.0, 0.3333, 0.3334], ["Ga", 0.0033, 0.4976, 0.0003], ["Ga", 0.1642, 0.829, 0.9987], ["Ga", 0.0073, 0.0016, 0.0002], ["Ga", 0.1711, 0.3327, 0.9999], ["Ga", 0.3311, 0.6642, 0.001], ["Ga", 0.3395, 0.1692, 0.0006], ["Ga", 0.4997, 0.4998, 0.0007], ["Ga", 0.6606, 0.829, 0.9999], ["Ga", 0.4944, 0.9974, 0.9966], ["Ga", 0.6752, 0.3399, 0.0003], ["Ga", 0.8352, 0.6726, 0.9994], ["Ga", 0.8329, 0.1619, 0.9976], ["N", 0.1656, 0.6649, 0.0139], ["N", 0.3308, 0.9985, 0.0127], ["N", 0.1721, 0.1686, 0.0137], ["N", 0.3332, 0.4968, 0.0143], ["N", 0.4983, 0.8353, 0.0132], ["N", 0.5045, 0.3352, 0.0137], ["N", 0.6655, 0.6657, 0.0136], ["N", 0.8333, 0.9959, 0.0119], ["N", 0.6668, 0.1649, 0.0112], ["N", 0.8411, 0.5069, 0.0137], ["N", 0.0033, 0.8353, 0.0139], ["N", 0.0004, 0.3278, 0.0127], ["Ga", 0.1663, 0.6666, 0.054], ["Ga", 0.333, 0.9992, 0.0533], ["Ga", 0.1676, 0.1671, 0.054], ["Ga", 0.3332, 0.4993, 0.0543], ["Ga", 0.4998, 0.8342, 0.0536], ["Ga", 0.5007, 0.3337, 0.0541], ["Ga", 0.6669, 0.6666, 0.0539], ["Ga", 0.8334, 0.9996, 0.0531], ["Ga", 0.6664, 0.1657, 0.0527], ["Ga", 0.8348, 0.5016, 0.0539], ["Ga", 0.0009, 0.8334, 0.0538], ["Ga", 0.9999, 0.3323, 0.0535], ["N", 0.0, 0.5, 0.0674], ["N", 0.1667, 0.8333, 0.0674], ["N", 0.0, 0.0, 0.0674], ["N", 0.1667, 0.3333, 0.0674], ["N", 0.3333, 0.6667, 0.0674], ["N", 0.3333, 0.1667, 0.0674], ["N", 0.5, 0.5, 0.0674], ["N", 0.6667, 0.8333, 0.0674], ["N", 0.5, 0.0, 0.0674], ["N", 0.6667, 0.3333, 0.0674], ["N", 0.8333, 0.6667, 0.0674], ["N", 0.8333, 0.1667, 0.0674], ["Ga", 0.0, 0.5, 0.1082], ["Ga", 0.1667, 0.8333, 0.1082], ["Ga", 0.0, 0.0, 0.1082], ["Ga", 0.1667, 0.3333, 0.1082], ["Ga", 0.3333, 0.6667, 0.1082], ["Ga", 0.3333, 0.1667, 0.1082], ["Ga", 0.5, 0.5, 0.1082], ["Ga", 0.6667, 0.8333, 0.1082], ["Ga", 0.5, 0.0, 0.1082], ["Ga", 0.6667, 0.3333, 0.1082], ["Ga", 0.8333, 0.6667, 0.1082], ["Ga", 0.8333, 0.1667, 0.1082], ["N", 0.1667, 0.6667, 0.1215], ["N", 0.3333, 1.0, 0.1215], ["N", 0.1667, 0.1667, 0.1215], ["N", 0.3333, 0.5, 0.1215], ["N", 0.5, 0.8333, 0.1215], ["N", 0.5, 0.3333, 0.1215], ["N", 0.6667, 0.6667, 0.1215], ["N", 0.8333, 1.0, 0.1215], ["N", 0.6667, 0.1667, 0.1215], ["N", 0.8333, 0.5, 0.1215], ["N", 0.0, 0.8333, 0.1215], ["N", 1.0, 0.3333, 0.1215], ["Ga", 0.1667, 0.6667, 0.1623], ["Ga", 0.3333, 1.0, 0.1623], ["Ga", 0.1667, 0.1667, 0.1623], ["Ga", 0.3333, 0.5, 0.1623], ["Ga", 0.5, 0.8333, 0.1623], ["Ga", 0.5, 0.3333, 0.1623], ["Ga", 0.6667, 0.6667, 0.1623], ["Ga", 0.8333, 1.0, 0.1623], ["Ga", 0.6667, 0.1667, 0.1623], ["Ga", 0.8333, 0.5, 0.1623], ["Ga", 0.0, 0.8333, 0.1623], ["Ga", 1.0, 0.3333, 0.1623], ["N", 0.0, 0.5, 0.1756], ["N", 0.1667, 0.8333, 0.1756], ["N", 0.0, 0.0, 0.1756], ["N", 0.1667, 0.3333, 0.1756], ["N", 0.3333, 0.6667, 0.1756], ["N", 0.3333, 0.1667, 0.1756], ["N", 0.5, 0.5, 0.1756], ["N", 0.6667, 0.8333, 0.1756], ["N", 0.5, 0.0, 0.1756], ["N", 0.6667, 0.3333, 0.1756], ["N", 0.8333, 0.6667, 0.1756], ["N", 0.8333, 0.1667, 0.1756], ["Ga", 0.0, 0.5, 0.2164], ["Ga", 0.1667, 0.8333, 0.2164], ["Ga", 0.0, 0.0, 0.2164], ["Ga", 0.1667, 0.3333, 0.2164], ["Ga", 0.3333, 0.6667, 0.2164], ["Ga", 0.3333, 0.1667, 0.2164], ["Ga", 0.5, 0.5, 0.2164], ["Ga", 0.6667, 0.8333, 0.2164], ["Ga", 0.5, 0.0, 0.2164], ["Ga", 0.6667, 0.3333, 0.2164], ["Ga", 0.8333, 0.6667, 0.2164], ["Ga", 0.8333, 0.1667, 0.2164], ["N", 0.1667, 0.6667, 0.2297], ["N", 0.3333, 1.0, 0.2297], ["N", 0.1667, 0.1667, 0.2297], ["N", 0.3333, 0.5, 0.2297], ["N", 0.5, 0.8333, 0.2297], ["N", 0.5, 0.3333, 0.2297], ["N", 0.6667, 0.6667, 0.2297], ["N", 0.8333, 1.0, 0.2297], ["N", 0.6667, 0.1667, 0.2297], ["N", 0.8333, 0.5, 0.2297], ["N", 0.0, 0.8333, 0.2297], ["N", 1.0, 0.3333, 0.2297], ["H", 0.3333, 1.0, 0.2509], ["H", 0.1667, 0.1667, 0.2509], ["H", 0.3333, 0.5, 0.2509], ["H", 0.5, 0.8333, 0.2509], ["H", 0.6667, 0.6667, 0.2509], ["H", 0.6667, 0.1667, 0.2509], ["H", 0.8333, 0.5, 0.2509], ["H", 0.0, 0.8333, 0.2509], ["H", 1.0, 0.3333, 0.2509], ["O", 0.1632, 0.3088, 0.9601], ["O", 0.6727, 0.541, 0.9209], ["O", 0.5742, 0.0025, 0.723], ["Sn", 0.2082, 0.6027, 0.9019], ["La", 0.4073, 0.0791, 0.8143], ["Sn", 0.0028, 0.3151, 0.9415], ["O", 0.837, 0.9339, 0.7977], ["O", 0.2049, 0.6996, 0.6816], ["Sn", 0.2511, 0.5733, 0.7054], ["O", 0.8326, 0.1466, 0.6217], ["O", 0.1922, 0.0021, 0.9166], ["O", 0.3844, 0.7696, 0.9187], ["La", 0.9912, 0.0371, 0.7059], ["La", 0.1275, 0.8936, 0.8719], ["O", 0.6791, 0.6226, 0.7771], ["O", 0.1804, 0.9549, 0.802], ["O", 0.658, 0.3286, 0.6238], ["Sn", 0.3711, 0.735, 0.8218], ["O", 0.8179, 0.5156, 0.875], ["O", 0.5672, 0.7851, 0.8337], ["O", 0.8982, 0.782, 0.899], ["O", 0.3566, 0.2894, 0.9083], ["O", 0.3615, 0.2022, 0.9615], ["O", 0.2118, 0.4502, 0.6729], ["Sn", 0.3031, 0.9013, 0.9342], ["O", 0.169, 0.1264, 0.7448], ["O", 0.6185, 0.1931, 0.8555], ["La", 0.8388, 0.8898, 0.9348], ["La", 0.6398, 0.6764, 0.6503], ["La", 0.7296, 0.2499, 0.7098], ["O", 0.4719, 0.4846, 0.6225], ["O", 0.8071, 0.639, 0.6209], ["O", 0.755, 0.7011, 0.8441], ["Sn", 0.538, 0.3657, 0.9411], ["O", 0.2925, 0.5371, 0.811], ["O", 0.8513, 0.7205, 0.9625], ["Sn", 0.4718, 0.6579, 0.9408], ["Sn", 0.8234, 0.4954, 0.6436], ["La", 0.9886, 0.3107, 0.6546], ["O", 0.406, 0.0727, 0.7625], ["O", 0.6976, 0.3955, 0.9642], ["O", 0.0308, 0.1658, 0.912], ["Sn", 0.4692, 0.1839, 0.884], ["Sn", 0.6011, 0.4806, 0.7026], ["La", 0.5311, 0.8849, 0.8801], ["O", 0.3447, 0.8677, 0.8442], ["O", 0.4006, 0.9856, 0.8963], ["O", 0.7774, 0.9613, 0.6774], ["O", 0.0229, 0.4232, 0.9064], ["O", 0.5054, 0.0014, 0.6233], ["O", 0.1622, 0.33, 0.622], ["O", 0.1471, 0.7967, 0.9608], ["O", 0.0194, 0.9906, 0.6232], ["Sn", 0.1618, 0.9967, 0.6489], ["Sn", 0.6754, 0.9935, 0.6443], ["O", 0.7788, 0.9909, 0.8725], ["O", 0.8474, 0.149, 0.9588], ["Sn", 0.9874, 0.1535, 0.8709], ["O", 0.3426, 0.998, 0.6658], ["O", 0.5983, 0.725, 0.904], ["O", 0.4151, 0.7289, 0.7264], ["O", 0.9698, 0.4756, 0.6222], ["Sn", 0.0164, 0.3493, 0.747], ["Sn", 0.1765, 0.9634, 0.7617], ["O", 0.7718, 0.9264, 0.7366], ["Sn", 0.0901, 0.3815, 0.8209], ["Sn", 0.7967, 0.8943, 0.8373], ["Sn", 0.7143, 0.625, 0.8838], ["La", 0.9924, 0.6755, 0.706], ["O", 0.5203, 0.4725, 0.8654], ["O", 0.1331, 0.7299, 0.9045], ["O", 0.6362, 0.8137, 0.9613], ["O", 0.4591, 0.4762, 0.6764], ["O", 0.0381, 0.0198, 0.9621], ["O", 0.3474, 0.1764, 0.6263], ["Sn", 0.3052, 0.3207, 0.757], ["Sn", 0.5126, 0.1711, 0.6497], ["O", 0.1767, 0.3225, 0.8565], ["O", 0.2265, 0.4127, 0.7337], ["O", 0.3205, 0.6124, 0.8673], ["O", 0.9835, 0.4823, 0.8266], ["O", 0.8282, 0.3171, 0.758], ["O", 0.3397, 0.6828, 0.6234], ["Sn", 0.3416, 0.4315, 0.8818], ["O", 0.9951, 0.4696, 0.962], ["O", 0.4846, 0.3826, 0.7367], ["O", 0.6467, 0.689, 0.7045], ["O", 0.0432, 0.8827, 0.6814], ["O", 0.6716, 0.8484, 0.6193], ["O", 0.4658, 0.9953, 0.9593], ["O", 0.094, 0.31, 0.7821], ["O", 0.7614, 0.4905, 0.7255], ["Sn", 0.7908, 0.3827, 0.8452], ["O", 0.9731, 0.8421, 0.746], ["O", 0.2088, 0.833, 0.7378], ["O", 0.3024, 0.4964, 0.9171], ["O", 0.179, 0.1729, 0.6694], ["O", 0.7675, 0.5861, 0.6735], ["O", 0.595, 0.2649, 0.9144], ["La", 0.5408, 0.537, 0.8177], ["O", 0.5096, 0.8323, 0.6682], ["Sn", 0.408, 0.8971, 0.7474], ["Sn", 0.6145, 0.8526, 0.707], ["La", 0.6655, 0.3932, 0.7684], ["O", 0.3153, 0.6319, 0.9644], ["O", 0.5656, 0.2955, 0.6836], ["Sn", 0.7995, 0.8149, 0.7649], ["O", 0.002, 0.0008, 0.8516], ["O", 0.8963, 0.437, 0.6765], ["O", 0.4033, 0.3275, 0.7916], ["O", 0.9458, 0.2312, 0.7119], ["O", 0.6704, 0.4023, 0.8163], ["O", 0.419, 0.8539, 0.7876], ["O", 0.4868, 0.4984, 0.9614], ["La", 0.9075, 0.5915, 0.9337], ["Sn", 0.1929, 0.1603, 0.9376], ["O", 0.3217, 0.1248, 0.8558], ["Sn", 0.3105, 0.3585, 0.6496], ["Sn", 0.3248, 0.8124, 0.6494], ["O", 0.0803, 0.5345, 0.7279], ["O", 0.1804, 0.8417, 0.6253], ["O", 0.6737, 0.1473, 0.6654], ["O", 0.9184, 0.2254, 0.8402]]}, "structure_after_r2scan": {"lattice_angstrom": [[9.567, 5.524, 0.0], [-9.567, 5.524, 0.0], [0.0, 0.0, 48.017]], "sites_fractional": [["Ga", 0.9991, 0.4987, 0.5839], ["Ga", 0.1656, 0.8318, 0.5861], ["Ga", 0.0036, 0.9994, 0.5861], ["Ga", 0.1691, 0.3344, 0.584], ["Ga", 0.3334, 0.6686, 0.5856], ["Ga", 0.3359, 0.1691, 0.5857], ["Ga", 0.4957, 0.4983, 0.5846], ["Ga", 0.6688, 0.837, 0.5813], ["Ga", 0.5004, 0.9993, 0.5837], ["Ga", 0.6665, 0.3327, 0.5838], ["Ga", 0.8325, 0.6654, 0.583], ["Ga", 0.8361, 0.1645, 0.5833], ["N", 0.1657, 0.6671, 0.5717], ["N", 0.3331, 0.0009, 0.5722], ["N", 0.1705, 0.1674, 0.5716], ["N", 0.333, 0.5029, 0.5709], ["N", 0.4991, 0.8344, 0.5703], ["N", 0.5002, 0.3332, 0.5714], ["N", 0.6639, 0.6652, 0.571], ["N", 0.84, 0.0009, 0.5701], ["N", 0.6677, 0.1664, 0.5712], ["N", 0.8318, 0.4973, 0.5704], ["N", 0.0014, 0.8319, 0.5714], ["N", 0.0015, 0.3331, 0.571], ["Ga", 0.1668, 0.6672, 0.5308], ["Ga", 0.3328, 0.0002, 0.5309], ["Ga", 0.1671, 0.1665, 0.5308], ["Ga", 0.3333, 0.5009, 0.5305], ["Ga", 0.499, 0.8331, 0.53], ["Ga", 0.4996, 0.3331, 0.5305], ["Ga", 0.6659, 0.6659, 0.5302], ["Ga", 0.8354, 0.0006, 0.5299], ["Ga", 0.6668, 0.1666, 0.5303], ["Ga", 0.8332, 0.4995, 0.53], ["Ga", 0.0008, 0.8337, 0.5307], ["Ga", 0.0006, 0.3335, 0.5303], ["N", 0.0, 0.5, 0.5169], ["N", 0.1667, 0.8333, 0.5169], ["N", 0.0, 0.0, 0.5169], ["N", 0.1667, 0.3333, 0.5169], ["N", 0.3333, 0.6667, 0.5169], ["N", 0.3333, 0.1667, 0.5169], ["N", 0.5, 0.5, 0.5169], ["N", 0.6667, 0.8333, 0.5169], ["N", 0.5, 0.0, 0.5169], ["N", 0.6667, 0.3333, 0.5169], ["N", 0.8333, 0.6667, 0.5169], ["N", 0.8333, 0.1667, 0.5169], ["Ga", 0.0, 0.5, 0.4762], ["Ga", 0.1667, 0.8333, 0.4762], ["Ga", 0.0, 0.0, 0.4762], ["Ga", 0.1667, 0.3333, 0.4762], ["Ga", 0.3333, 0.6667, 0.4762], ["Ga", 0.3333, 0.1667, 0.4762], ["Ga", 0.5, 0.5, 0.4762], ["Ga", 0.6667, 0.8333, 0.4762], ["Ga", 0.5, 0.0, 0.4762], ["Ga", 0.6667, 0.3333, 0.4762], ["Ga", 0.8333, 0.6667, 0.4762], ["Ga", 0.8333, 0.1667, 0.4762], ["N", 0.1667, 0.6667, 0.4628], ["N", 0.3333, 1.0, 0.4628], ["N", 0.1667, 0.1667, 0.4628], ["N", 0.3333, 0.5, 0.4628], ["N", 0.5, 0.8333, 0.4628], ["N", 0.5, 0.3333, 0.4628], ["N", 0.6667, 0.6667, 0.4628], ["N", 0.8333, 1.0, 0.4628], ["N", 0.6667, 0.1667, 0.4628], ["N", 0.8333, 0.5, 0.4628], ["N", 0.0, 0.8333, 0.4628], ["N", 1.0, 0.3333, 0.4628], ["Ga", 0.1667, 0.6667, 0.4221], ["Ga", 0.3333, 1.0, 0.4221], ["Ga", 0.1667, 0.1667, 0.4221], ["Ga", 0.3333, 0.5, 0.4221], ["Ga", 0.5, 0.8333, 0.4221], ["Ga", 0.5, 0.3333, 0.4221], ["Ga", 0.6667, 0.6667, 0.4221], ["Ga", 0.8333, 1.0, 0.4221], ["Ga", 0.6667, 0.1667, 0.4221], ["Ga", 0.8333, 0.5, 0.4221], ["Ga", 0.0, 0.8333, 0.4221], ["Ga", 1.0, 0.3333, 0.4221], ["N", 0.0, 0.5, 0.4087], ["N", 0.1667, 0.8333, 0.4087], ["N", 0.0, 0.0, 0.4087], ["N", 0.1667, 0.3333, 0.4087], ["N", 0.3333, 0.6667, 0.4087], ["N", 0.3333, 0.1667, 0.4087], ["N", 0.5, 0.5, 0.4087], ["N", 0.6667, 0.8333, 0.4087], ["N", 0.5, 0.0, 0.4087], ["N", 0.6667, 0.3333, 0.4087], ["N", 0.8333, 0.6667, 0.4087], ["N", 0.8333, 0.1667, 0.4087], ["Ga", 0.0, 0.5, 0.368], ["Ga", 0.1667, 0.8333, 0.368], ["Ga", 0.0, 0.0, 0.368], ["Ga", 0.1667, 0.3333, 0.368], ["Ga", 0.3333, 0.6667, 0.368], ["Ga", 0.3333, 0.1667, 0.368], ["Ga", 0.5, 0.5, 0.368], ["Ga", 0.6667, 0.8333, 0.368], ["Ga", 0.5, 0.0, 0.368], ["Ga", 0.6667, 0.3333, 0.368], ["Ga", 0.8333, 0.6667, 0.368], ["Ga", 0.8333, 0.1667, 0.368], ["N", 0.1667, 0.6667, 0.3546], ["N", 0.3333, 1.0, 0.3546], ["N", 0.1667, 0.1667, 0.3546], ["N", 0.3333, 0.5, 0.3546], ["N", 0.5, 0.8333, 0.3546], ["N", 0.5, 0.3333, 0.3546], ["N", 0.6667, 0.6667, 0.3546], ["N", 0.8333, 1.0, 0.3546], ["N", 0.6667, 0.1667, 0.3546], ["N", 0.8333, 0.5, 0.3546], ["N", 0.0, 0.8333, 0.3546], ["N", 1.0, 0.3333, 0.3546], ["H", 0.3333, 1.0, 0.3334], ["H", 0.1667, 0.1667, 0.3334], ["H", 0.3333, 0.5, 0.3334], ["H", 0.5, 0.8333, 0.3334], ["H", 0.6667, 0.6667, 0.3334], ["H", 0.6667, 0.1667, 0.3334], ["H", 0.8333, 0.5, 0.3334], ["H", 0.0, 0.8333, 0.3334], ["H", 1.0, 0.3333, 0.3334], ["Ga", 0.0011, 0.4984, 0.0006], ["Ga", 0.1629, 0.8295, 0.999], ["Ga", 0.0052, 0.0024, 0.0006], ["Ga", 0.1686, 0.3331, 0.0003], ["Ga", 0.3293, 0.665, 0.0013], ["Ga", 0.3368, 0.1695, 0.0009], ["Ga", 0.4978, 0.5007, 0.0011], ["Ga", 0.6584, 0.8296, 0.0003], ["Ga", 0.4922, 0.9987, 0.9968], ["Ga", 0.6733, 0.3403, 0.0005], ["Ga", 0.8335, 0.6733, 0.9997], ["Ga", 0.8299, 0.1619, 0.9982], ["N", 0.164, 0.6654, 0.014], ["N", 0.329, 0.9993, 0.0127], ["N", 0.1703, 0.1693, 0.0137], ["N", 0.3314, 0.4976, 0.0143], ["N", 0.4965, 0.8363, 0.0132], ["N", 0.5025, 0.3356, 0.0136], ["N", 0.664, 0.6665, 0.0136], ["N", 0.8315, 0.9963, 0.0121], ["N", 0.6645, 0.1656, 0.0114], ["N", 0.8389, 0.5074, 0.0137], ["N", 0.0018, 0.8359, 0.0138], ["N", 0.9984, 0.3285, 0.0128], ["Ga", 0.1661, 0.6668, 0.0541], ["Ga", 0.3327, 0.9993, 0.0535], ["Ga", 0.1674, 0.1672, 0.0543], ["Ga", 0.3329, 0.4995, 0.0545], ["Ga", 0.4996, 0.8345, 0.0537], ["Ga", 0.5004, 0.3338, 0.0542], ["Ga", 0.6668, 0.6668, 0.0541], ["Ga", 0.833, 0.9995, 0.0534], ["Ga", 0.6659, 0.1657, 0.0529], ["Ga", 0.8345, 0.5018, 0.054], ["Ga", 0.0007, 0.8335, 0.054], ["Ga", 0.9997, 0.3325, 0.0537], ["N", 0.0, 0.5, 0.0674], ["N", 0.1667, 0.8333, 0.0674], ["N", 0.0, 0.0, 0.0674], ["N", 0.1667, 0.3333, 0.0674], ["N", 0.3333, 0.6667, 0.0674], ["N", 0.3333, 0.1667, 0.0674], ["N", 0.5, 0.5, 0.0674], ["N", 0.6667, 0.8333, 0.0674], ["N", 0.5, 0.0, 0.0674], ["N", 0.6667, 0.3333, 0.0674], ["N", 0.8333, 0.6667, 0.0674], ["N", 0.8333, 0.1667, 0.0674], ["Ga", 0.0, 0.5, 0.1082], ["Ga", 0.1667, 0.8333, 0.1082], ["Ga", 0.0, 0.0, 0.1082], ["Ga", 0.1667, 0.3333, 0.1082], ["Ga", 0.3333, 0.6667, 0.1082], ["Ga", 0.3333, 0.1667, 0.1082], ["Ga", 0.5, 0.5, 0.1082], ["Ga", 0.6667, 0.8333, 0.1082], ["Ga", 0.5, 0.0, 0.1082], ["Ga", 0.6667, 0.3333, 0.1082], ["Ga", 0.8333, 0.6667, 0.1082], ["Ga", 0.8333, 0.1667, 0.1082], ["N", 0.1667, 0.6667, 0.1215], ["N", 0.3333, 1.0, 0.1215], ["N", 0.1667, 0.1667, 0.1215], ["N", 0.3333, 0.5, 0.1215], ["N", 0.5, 0.8333, 0.1215], ["N", 0.5, 0.3333, 0.1215], ["N", 0.6667, 0.6667, 0.1215], ["N", 0.8333, 1.0, 0.1215], ["N", 0.6667, 0.1667, 0.1215], ["N", 0.8333, 0.5, 0.1215], ["N", 0.0, 0.8333, 0.1215], ["N", 1.0, 0.3333, 0.1215], ["Ga", 0.1667, 0.6667, 0.1623], ["Ga", 0.3333, 1.0, 0.1623], ["Ga", 0.1667, 0.1667, 0.1623], ["Ga", 0.3333, 0.5, 0.1623], ["Ga", 0.5, 0.8333, 0.1623], ["Ga", 0.5, 0.3333, 0.1623], ["Ga", 0.6667, 0.6667, 0.1623], ["Ga", 0.8333, 1.0, 0.1623], ["Ga", 0.6667, 0.1667, 0.1623], ["Ga", 0.8333, 0.5, 0.1623], ["Ga", 0.0, 0.8333, 0.1623], ["Ga", 1.0, 0.3333, 0.1623], ["N", 0.0, 0.5, 0.1756], ["N", 0.1667, 0.8333, 0.1756], ["N", 0.0, 0.0, 0.1756], ["N", 0.1667, 0.3333, 0.1756], ["N", 0.3333, 0.6667, 0.1756], ["N", 0.3333, 0.1667, 0.1756], ["N", 0.5, 0.5, 0.1756], ["N", 0.6667, 0.8333, 0.1756], ["N", 0.5, 0.0, 0.1756], ["N", 0.6667, 0.3333, 0.1756], ["N", 0.8333, 0.6667, 0.1756], ["N", 0.8333, 0.1667, 0.1756], ["Ga", 0.0, 0.5, 0.2164], ["Ga", 0.1667, 0.8333, 0.2164], ["Ga", 0.0, 0.0, 0.2164], ["Ga", 0.1667, 0.3333, 0.2164], ["Ga", 0.3333, 0.6667, 0.2164], ["Ga", 0.3333, 0.1667, 0.2164], ["Ga", 0.5, 0.5, 0.2164], ["Ga", 0.6667, 0.8333, 0.2164], ["Ga", 0.5, 0.0, 0.2164], ["Ga", 0.6667, 0.3333, 0.2164], ["Ga", 0.8333, 0.6667, 0.2164], ["Ga", 0.8333, 0.1667, 0.2164], ["N", 0.1667, 0.6667, 0.2297], ["N", 0.3333, 1.0, 0.2297], ["N", 0.1667, 0.1667, 0.2297], ["N", 0.3333, 0.5, 0.2297], ["N", 0.5, 0.8333, 0.2297], ["N", 0.5, 0.3333, 0.2297], ["N", 0.6667, 0.6667, 0.2297], ["N", 0.8333, 1.0, 0.2297], ["N", 0.6667, 0.1667, 0.2297], ["N", 0.8333, 0.5, 0.2297], ["N", 0.0, 0.8333, 0.2297], ["N", 1.0, 0.3333, 0.2297], ["H", 0.3333, 1.0, 0.2509], ["H", 0.1667, 0.1667, 0.2509], ["H", 0.3333, 0.5, 0.2509], ["H", 0.5, 0.8333, 0.2509], ["H", 0.6667, 0.6667, 0.2509], ["H", 0.6667, 0.1667, 0.2509], ["H", 0.8333, 0.5, 0.2509], ["H", 0.0, 0.8333, 0.2509], ["H", 1.0, 0.3333, 0.2509], ["O", 0.156, 0.3093, 0.9602], ["O", 0.6612, 0.5367, 0.9205], ["O", 0.5755, 0.0097, 0.7209], ["Sn", 0.2004, 0.603, 0.9039], ["La", 0.4087, 0.1137, 0.8146], ["Sn", 0.9943, 0.3143, 0.9422], ["O", 0.8323, 0.9493, 0.7989], ["O", 0.2128, 0.701, 0.6816], ["Sn", 0.2566, 0.5733, 0.7059], ["O", 0.837, 0.1515, 0.6215], ["O", 0.182, 0.0028, 0.9171], ["O", 0.3781, 0.7729, 0.9192], ["La", 0.9929, 0.0392, 0.7055], ["La", 0.1151, 0.8962, 0.8725], ["O", 0.6892, 0.6413, 0.7795], ["O", 0.1795, 0.9597, 0.8025], ["O", 0.66, 0.3298, 0.6237], ["Sn", 0.3776, 0.7546, 0.8166], ["O", 0.803, 0.5098, 0.8755], ["O", 0.5596, 0.7815, 0.8323], ["O", 0.8869, 0.7809, 0.8983], ["O", 0.3409, 0.2877, 0.907], ["O", 0.3528, 0.2033, 0.9615], ["O", 0.2159, 0.4464, 0.6744], ["Sn", 0.2987, 0.9049, 0.9345], ["O", 0.1751, 0.129, 0.744], ["O", 0.5996, 0.192, 0.8563], ["La", 0.8339, 0.8887, 0.9353], ["La", 0.6459, 0.6805, 0.6496], ["La", 0.7399, 0.2579, 0.7097], ["O", 0.4768, 0.4871, 0.6229], ["O", 0.8113, 0.6415, 0.6207], ["O", 0.7469, 0.7016, 0.8442], ["Sn", 0.5309, 0.3649, 0.9419], ["O", 0.2801, 0.5511, 0.8114], ["O", 0.8461, 0.7173, 0.9624], ["Sn", 0.4678, 0.6583, 0.9408], ["Sn", 0.8253, 0.496, 0.6429], ["La", 0.9955, 0.317, 0.6537], ["O", 0.3982, 0.0715, 0.7621], ["O", 0.6927, 0.3937, 0.9641], ["O", 0.0159, 0.1654, 0.9121], ["Sn", 0.4526, 0.1824, 0.8846], ["Sn", 0.6133, 0.4884, 0.7018], ["La", 0.5134, 0.8801, 0.8786], ["O", 0.3533, 0.8812, 0.8407], ["O", 0.383, 0.9817, 0.8954], ["O", 0.7831, 0.9697, 0.6774], ["O", 0.015, 0.4231, 0.9074], ["O", 0.5085, 0.0044, 0.6235], ["O", 0.1701, 0.3355, 0.6223], ["O", 0.1447, 0.799, 0.961], ["O", 0.023, 0.9946, 0.6234], ["Sn", 0.1667, 0.0005, 0.6486], ["Sn", 0.6808, 0.9991, 0.644], ["O", 0.7606, 0.0, 0.87], ["O", 0.8386, 0.1496, 0.9593], ["Sn", 0.9686, 0.1624, 0.8714], ["O", 0.3472, 0.0012, 0.6663], ["O", 0.59, 0.7244, 0.9035], ["O", 0.4192, 0.7348, 0.7252], ["O", 0.9742, 0.4802, 0.622], ["Sn", 0.0246, 0.3535, 0.7489], ["Sn", 0.1747, 0.9632, 0.7623], ["O", 0.7696, 0.9329, 0.7365], ["Sn", 0.0775, 0.4044, 0.8224], ["Sn", 0.7853, 0.8935, 0.8377], ["Sn", 0.7012, 0.6226, 0.8836], ["La", 0.0014, 0.6789, 0.7045], ["O", 0.5051, 0.475, 0.8645], ["O", 0.1222, 0.7279, 0.9042], ["O", 0.6328, 0.8129, 0.9615], ["O", 0.4633, 0.4779, 0.6773], ["O", 0.0313, 0.0214, 0.9623], ["O", 0.3517, 0.1794, 0.6265], ["Sn", 0.3269, 0.3184, 0.7536], ["Sn", 0.5166, 0.1736, 0.6498], ["O", 0.1582, 0.3228, 0.8556], ["O", 0.2403, 0.4219, 0.7377], ["O", 0.3016, 0.6062, 0.8686], ["O", 0.9577, 0.4935, 0.8217], ["O", 0.8337, 0.3242, 0.7576], ["O", 0.3369, 0.6828, 0.6233], ["Sn", 0.3254, 0.4322, 0.8812], ["O", 0.9903, 0.472, 0.9622], ["O", 0.5122, 0.3904, 0.7373], ["O", 0.652, 0.6952, 0.7035], ["O", 0.0472, 0.8866, 0.6811], ["O", 0.6755, 0.8528, 0.6193], ["O", 0.4614, 0.999, 0.9594], ["O", 0.0663, 0.3091, 0.7866], ["O", 0.7763, 0.5013, 0.7244], ["Sn", 0.7794, 0.3763, 0.8461], ["O", 0.9714, 0.8506, 0.7477], ["O", 0.2049, 0.8308, 0.7384], ["O", 0.2964, 0.4963, 0.9179], ["O", 0.1854, 0.1753, 0.6698], ["O", 0.775, 0.5909, 0.6729], ["O", 0.5752, 0.2544, 0.9157], ["La", 0.5287, 0.5378, 0.817], ["O", 0.5153, 0.837, 0.6676], ["Sn", 0.4091, 0.9057, 0.7449], ["Sn", 0.6171, 0.8572, 0.7062], ["La", 0.7145, 0.4358, 0.7706], ["O", 0.3135, 0.6363, 0.9644], ["O", 0.573, 0.3011, 0.6834], ["Sn", 0.8011, 0.8329, 0.7662], ["O", 0.9875, 0.0101, 0.8526], ["O", 0.903, 0.4426, 0.6761], ["O", 0.3975, 0.3276, 0.7914], ["O", 0.956, 0.2355, 0.714], ["O", 0.6506, 0.3879, 0.817], ["O", 0.4477, 0.8569, 0.782], ["O", 0.4827, 0.4997, 0.9618], ["La", 0.8985, 0.5872, 0.9332], ["Sn", 0.1846, 0.1626, 0.9376], ["O", 0.3061, 0.1258, 0.8562], ["Sn", 0.317, 0.3596, 0.6499], ["Sn", 0.33, 0.8166, 0.6491], ["O", 0.0881, 0.5359, 0.7287], ["O", 0.1835, 0.8446, 0.6255], ["O", 0.6789, 0.1523, 0.6653], ["O", 0.9043, 0.27, 0.8475]]}, "definitions": "The barrier for holes is the channel's valence edge less the insulator's, and that for electrons is the insulator's conduction edge less the channel's. By our own rule, the glass's valence edge passes over one filled level for every 20 anions, which in oxides usually puts it 0.2 to 0.7 eV under the highest, and with nitrogen can put it further. Its conduction edge passes over up to as many empty levels that are spread over fewer than ten atoms.", "run_times": ["r²SCAN and HSE06 on the channel's crystal (4 atoms): 11 s on 16 vCPUs (Intel Xeon).", "melt, quench and vibrations of the glass with PET-MAD, 6 runs (114 atoms): 973 to 2,774 s each on 4 vCPUs (AMD EPYC, Intel Xeon).", "r²SCAN relaxation of the glass in the DFT code, 6 runs (114 atoms): 178 to 932 s each on 16 vCPUs (AMD EPYC, Intel Xeon).", "levels of the glass in the DFT code, once with HSE06 and twice with dielectric-dependent PBE0, 6 runs (114 atoms): 423 to 770 s each on 16 vCPUs (AMD EPYC, Intel Xeon).", "melt and quench of the insulator on the channel with PET-MAD, 10 runs (291 atoms): 539 to 1,801 s each on 16 vCPUs (AMD EPYC, Intel Xeon).", "r²SCAN relaxation of the stack in the DFT code, 10 runs (381 atoms): 445 to 989 s each on 16 vCPUs (Intel Xeon)."]}